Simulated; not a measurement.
{"formula": "La2ZnCoO6", "space_group": "R-3", "property": "electric field gradients and quadrupole couplings", "method": {"name": "r²SCAN+U (U = 2.3 eV on Co)", "program": "dft", "known_error": "In our tests on 74 crystals, none a known magnet or with a U, 83 quadrupole couplings lay typically 10% from the measured ones, but small ones can be far off, and in four salts with nearly degenerate d orbitals Fe's Mössbauer splittings were mostly 1.6 to 3 times too large."}, "notes": ["The gradients are for atoms at rest. Vzz is the tensor's principal value of largest size. A coupling is the size of eQVzz/h, for the isotope's tabulated quadrupole moment Q (Stone, IAEA, INDC(NDS)-0833, 2021).", "The gradients are those of the magnetic state, whose order, uneven filling of the orbitals or slight distortion can give a site a gradient or an asymmetry that the structure's symmetry forbids. Where it makes a site's atoms differ, the largest is given. An NQR line leaves out the hyperfine field of that order, which would split it.", "The remaining notes are on the crystal's structure and ground state.", "In our tests on oxides, the gap in r²SCAN with a U missed measured ones by 0.5 eV on average, and was about as often too wide as too narrow.", "r²SCAN+U can choose the wrong magnetic order, or give one to a crystal that really has none."], "caution": "The crystal's structure or ground state is in some doubt; see the notes after the results.", "values": {"sites": {"La": {"Vzz_1e21_V_per_m2": 7.59, "asymmetry": 0.0, "isotope": "139La", "quadrupole_coupling_size_MHz": 37.8, "highest_NQR_line_MHz": 8.1}, "Zn": {"Vzz_1e21_V_per_m2": 0.74, "asymmetry": 0.0, "isotope": "67Zn", "quadrupole_coupling_size_MHz": 2.19, "highest_NQR_line_MHz": 0.658}, "Co": {"Vzz_1e21_V_per_m2": 14.2, "asymmetry": 0.0, "Vzz_axis": "along c", "isotope": "59Co", "quadrupole_coupling_size_MHz": 144, "highest_NQR_line_MHz": 30.9}, "O": {"Vzz_1e21_V_per_m2": 9.45, "asymmetry": 0.21, "isotope": "17O", "quadrupole_coupling_size_MHz": 5.85, "highest_NQR_line_MHz": 1.74}}}, "structure": {"cell": {"a": 5.52, "c": 13.184}, "sites": [["La", "6c", 0, 0, 0.2507], ["Zn", "3a", 0, 0, 0], ["Co", "3b", 0, 0, 0.5], ["O", "18f", 0.0161, 0.449, 0.2478]], "relaxed_in": "r²SCAN+U (U = 2.3 eV on Co)", "starting_structure": "a calculated one from the Open Quantum Materials Database"}, "ground_state": {"method": "r²SCAN+U", "program": "dft", "energy_above_hull_meV_per_atom": 0, "magnetic_order": "antiferromagnetic"}, "notes_on_the_results": {"notes": ["By Löwdin's projections, Co's d orbitals hold 7.07 electrons, and dxy + dx²−y² − (dxz + dyz)/2 − dz² is +0.46, with z along the axis of Vzz. These counts move charge from anions to cations, so they compare only between sites with like neighbours, and to about 0.03 electron. A positive imbalance makes Vzz more positive, but uneven p orbitals, which aren't counted, often outweigh it.", "The remaining notes are on the crystal's structure and ground state.", "The crystal's relaxation moved far from the starting structure.", "The crystal's relaxation began in space group P-1 with 10 atoms in the primitive cell, and ended within 0.03 Å of the higher symmetry of space group R-3.", "The electrons with a U may settle in several states, and this is the lowest that a search found in this cell."]}, "run_times": {"this_property": ["r²SCAN+U single point with electric field gradients (20 atoms, 196 k-points, spin-polarised): 66 s on 16 vCPUs (AMD EPYC).", "r²SCAN+U single point (20 atoms, 196 k-points, spin-polarised): 1.9 min on 16 vCPUs (AMD EPYC).", "Together these used 47 vCPU-minutes."]}}